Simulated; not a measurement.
{"formula": "Ba2Sr2Sb2S", "space_group": "I4/mmm", "property": "band gap", "method": {"name": "HSE06, without phonons or spin–orbit coupling, but for the values that name the coupling", "program": "dft", "known_error": "In our tests on 150 semiconductors to which it gave 1 to 4 eV, HSE06 missed the measured gap by 0.3 eV on average, and was up to about 1 eV too narrow in ionic ones."}, "notes": ["HSE06's band edges were sought on its k-mesh, at points where the ground state's bands lie at or near their edges, and where its own levels pointed to a narrower gap. So a place that symmetry doesn't fix is usually taken from those bands, and is only rough.", "The change that spin–orbit coupling makes to the gap is from HSE06 made self-consistent with it.", "In our tests on 16 gaps under 4 eV, HSE06 with the coupling was 0.2 eV narrower than measured on average, and it can be 1 eV narrower in an ionic crystal.", "Coordinates of k are in the reciprocal axes of the conventional cell."], "structure": {"cell": {"a": 5.478, "c": 18.052}, "sites": [["Ba", "4e", 0, 0, 0.1763], ["Sr", "4c", 0, 0.5, 0], ["Sb", "4e", 0, 0, 0.3702], ["S", "2a", 0, 0, 0]], "relaxed_in": "r²SCAN+rVV10", "starting_structure": "a calculated one from the Alexandria database"}, "values": {"band_gap_eV": 1.16, "gap_type": "indirect", "valence_top_at": "near k = (0.06, 0.05, 0)", "conduction_bottom_at": "zone-boundary point k = (0, 0, 1)", "least_direct_gap_eV": 1.27, "least_direct_gap_at": "zone-boundary point k = (0, 0, 1)", "band_gap_with_spin_orbit_eV": 1.03, "least_direct_gap_with_spin_orbit_eV": 1.07}, "ground_state": {"method": "r²SCAN+rVV10", "program": "dft", "energy_above_hull_meV_per_atom": 45, "band_gap_eV": 0.89, "band_gap_with_spin_orbit_eV": 0.78, "magnetic_order": "none"}, "run_times": {"this_property": ["HSE06 single point with band energies, 2 runs (7 atoms): 11 s (3×3×3 k-mesh, bands at 2 k-points) and 24 s (75 k-points, bands at 4 k-points) on 16 vCPUs (AMD EPYC).", "HSE06+SOC single point with band energies (7 atoms, 3×3×3 k-mesh, bands at 2 k-points): 85 s on 16 vCPUs (AMD EPYC).", "Together these used 32 vCPU-minutes."]}}